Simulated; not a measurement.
{"formula": "Ag2VO2(AsO4)", "space_group": "P-1", "property": "effective masses", "method": {"name": "r²SCAN without spin–orbit coupling or phonons, as the bare bands' conductivity masses, averaged over each edge's carriers at 300 K", "program": "The DFT code and BoltzTraP2 26.3.1"}, "notes": ["A carrier's mass is the harmonic mean over directions.", "The distance to the next band is the least at one k-point, among the states within 0.1 eV of the edge.", "Coordinates of k are in the reciprocal axes of the conventional cell.", "The remaining notes are on the crystal's structure and ground state.", "r²SCAN puts Cu's and Ag's filled d levels too high, so such a compound's gap is typically 0.8 to 1.5 eV too narrow, and can close."], "caution": "Some of these results are doubtful; see the notes after them.", "values": {"electron_mass_mₑ": 2.8, "electron_masses_by_direction_mₑ": {"at 7° from a": 1.2, "at 16° from the normal to the ab plane": 7.2, "at 15° from b": 19}, "electron_density_of_states_mass_mₑ": 6.9, "effective_density_of_conduction_states_at_300_K_per_cm3": 4.5e+20, "conduction_bottom_at": "near k = (−0.42, 0.1, 0.2)", "distance_to_the_next_conduction_band_eV": 0.18, "hole_mass_mₑ": 5.2, "hole_masses_by_direction_mₑ": {"at 23° from the normal to the bc plane": 3.6, "at 32° from b": 4.4, "at 42° from c": 14}, "hole_density_of_states_mass_mₑ": 8.2, "effective_density_of_valence_states_at_300_K_per_cm3": 5.9e+20, "valence_top_at": "near k = (0.28, 0.35, 0.18)", "distance_to_the_next_valence_band_eV": 0.03}, "structure": {"cell": {"a": 6.424, "b": 6.376, "c": 7.098, "alpha": 92.76, "beta": 115.87, "gamma": 89.43}, "sites": [["Ag", "2i", 0.1102, 0.3852, 0.2108], ["Ag", "2i", 0.3129, 0.5951, 0.6509], ["V", "2i", 0.1196, 0.0798, 0.7297], ["As", "2i", 0.3462, 0.8505, 0.1906], ["O", "2i", 0.0021, 0.7953, 0.4997], ["O", "2i", 0.1655, 0.9968, 0.2581], ["O", "2i", 0.2101, 0.2682, 0.9088], ["O", "2i", 0.2256, 0.8112, 0.9259], ["O", "2i", 0.3967, 0.6194, 0.3075], ["O", "2i", 0.4075, 0.0051, 0.7205]], "relaxed_in": "r²SCAN", "starting_structure": "a calculated one from the Materials Project"}, "ground_state": {"method": "r²SCAN", "program": "dft", "energy_above_hull_meV_per_atom": 0, "magnetic_order": "none"}, "notes_on_the_results": {"notes": ["The gap of these bands, 1.69 eV, is well under HSE06's with spin–orbit coupling, 2.87, so their edges may be other states than the real ones, or have other shapes.", "The remaining notes are on the crystal's structure and ground state.", "The crystal's relaxation moved far from the starting structure."], "on_the_method": {"known_error": "We have no test on bands as narrow as its holes', whose masses depend strongly on the functional, and whose real carriers often hop as small polarons."}}, "run_times": {"this_property": ["r²SCAN single point with band energies, 5 runs (20 atoms, 36 k-points): from 17 s (bands at 122 k-points) to 29 s (bands at 272 k-points) on 16 vCPUs (AMD EPYC), summing to 2.0 min.", "r²SCAN single point with band energies (20 atoms, 36 k-points, bands at 2 k-points): 11 s on 4 vCPUs (AMD EPYC).", "BoltzTraP2, band interpolation and Boltzmann transport (20 atoms, 7 bands, 662 irreducible k-points): 8 s on 4 vCPUs (AMD EPYC).", "Together these used 34 vCPU-minutes."]}}